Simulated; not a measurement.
{"reaction": "Ge(iPr-amd)2 + H2O → Ge(OH)(iPr-amd) + HiPr-amd", "what": "Exchange of iPr-amd in bis(N,N'-diisopropylacetamidinato)germanium with H2O, in the gas", "ligands": {"iPr-amd": "N,N'-diisopropylacetamidinato", "OH": "hydroxo"}, "about": "Each species is calculated as one uncharged molecule in vacuum, in its lowest form found, whatever its form in a real solid, liquid or vapour. Molecules are chosen to fill series, and some have never been made.", "series": ["Exchange of iPr-amd in M(iPr-amd)2 with H2O, in the gas", "Exchange of X in GeX2 with H2O, in the gas"], "method": {"program": "The DFT code, in Gaussian basis sets, with all electrons and scalar relativity (X2C).", "structures": "Shapes, conformers and spins were searched with the learned potential OrbMol-v2. The lowest few of each spin were then relaxed in PBE0-D3(BJ), which also gave the harmonic vibrations. That used x2c-TZVPPall on C and H, and the energies' basis on other atoms.", "energies": "Single points on those structures, each with a search for lower electronic states, in x2c-TZVPPall (quadruple zeta from K on) with added diffuse functions, and with no counterpoise correction. Open shells are unrestricted, and so is a singlet where that lowers it. Each species has the spin that is lowest in ωB97M-V, which is the main method. ωB97M(2) is a double hybrid.", "thermal_terms": "An ideal gas at 1 bar, of rigid rotors with PBE0-D3(BJ)'s unscaled harmonic vibrations. The entropy of modes under about 100 cm⁻¹ is damped by Grimme's formula. Only one conformer counts, so entropies and free energies of floppy molecules are rough. All the methods share these terms, and the spin–orbit shift.", "charges_and_bond_orders": "Intrinsic charges and spin populations come from the DFT code's own form of intrinsic atomic orbitals, and bond orders are Wiberg–Mayer indices in similar orbitals.", "spin_orbit_coupling": "Only degenerate radicals' first-order lowering is counted, from their PBE0 orbitals, or for a free atom from the DFT code's built-in PBE atom."}, "check_against_measurements": "This reaction counts as unchecked, as the check had too few cases like it. On 30 measured exchange enthalpies (nearly all the mean, per ligand, of replacing all of a centre's halides, methyls or hydrides with HF or water), ωB97M-V is off by a mean of 5 kJ/mol (11%), and passes the marks that were set beforehand.", "check_of_the_search": "Of 139 random reactions that were searched again, with 2.5 times the effort and other random starts, 0 of 263 species and 2 of 32 saddles came out over 4 kJ/mol lower. The largest fall in a barrier was 41 kJ/mol (13%). The reaction enthalpies moved by a mean of 0.1 kJ/mol (0.04%). That leaves out 1 whose repeat hadn't ended.", "products_less_reactants": {"enthalpy_at_298_K_kJ_per_mol": {"ωB97M-V": -18.3, "PBE0-D3(BJ)": -17.1, "r²SCAN-D4": -22.3, "ωB97M(2)": -16.6}, "agreement": "The 4 values agree on its sign. They span 6 kJ/mol, or 31% of ωB97M-V's.", "its_parts_kJ_per_mol": {"ωB97M-V electronic energy": -19.2, "spin–orbit shift": 0.0, "PBE0-D3(BJ) zero-point energy": 4.2, "heating to 298 K": -3.3}, "PBE0-D3(BJ)_entropy_at_298_K_J_per_mol_K": 82, "ωB97M-V_Gibbs_energy_at_1_bar_kJ_per_mol": {"298 K": -43, "500 K": -60, "700 K": -76}, "D3(BJ)_dispersion's_part_of_PBE0's_value_kJ_per_mol": 33.0}, "barrier": {"path": "One step, in the reactant's spin, in which one molecule of the co-reactant binds to the centre, and passes a hydrogen to the leaving ligand's donor atom. No other mechanism was searched, and one may be faster. Any complex of the two reactants isn't calculated here. Where a Lewis acid meets a base such as NH3 or H2O, the barrier from their complex can be higher by 100 kJ/mol or more.", "search": "It's the lowest found in 48 tries with the learned potential OrbMol-v2, refined in PBE0-D3(BJ). It was followed downhill to both sides in PBE0-D3(BJ) too.", "check_against_measurements": "This kind of step is unchecked, as the check had no such case. A check on 9 measured activation energies (of β-hydride elimination from alkyls of B, Al and Ga, and of the decay of SiH4, Si2H6 and GeH4) missed its marks, as only 5 gave a saddle in PBE0. With ωB97M-V added for such saddles, 9 of the same cases give one, and ωB97M-V is off by a mean of 10 kJ/mol (6.3%), and most on Si2H6, whose saddle lies under its products. Its changes between like molecules are 83% off, and too few are clear for a verdict.", "notes": ["The saddle lies below the separate reactants, which first bind to each other."], "from_the_separate_reactants_to_the_saddle_without_tunnelling": {"enthalpy_at_298_K_kJ_per_mol": {"ωB97M-V": -2.1, "PBE0-D3(BJ)": -6.7, "r²SCAN-D4": -14.7, "ωB97M(2)": 0.4}, "agreement": "The 4 values leave its sign open, as at least one is within 4 kJ/mol of zero. They span 15 kJ/mol.", "its_parts_kJ_per_mol": {"ωB97M-V electronic energy": 3.1, "spin–orbit shift": 0.0, "PBE0-D3(BJ) zero-point energy": 1.0, "heating to 298 K": -6.1}, "PBE0-D3(BJ)_entropy_at_298_K_J_per_mol_K": -158, "ωB97M-V_Gibbs_energy_at_1_bar_kJ_per_mol": {"298 K": 45, "500 K": 77, "700 K": 109}, "D3(BJ)_dispersion's_part_of_PBE0's_value_kJ_per_mol": -5.3}, "saddle_in_PBE0-D3(BJ)": {"imaginary_wavenumber_cm⁻¹": 656, "breaking": [{"bond": "O–H", "length_Å": 1.165, "order": 0.45}, {"bond": "Ge–N", "length_Å": 2.964, "order": 0.03}], "forming": [{"bond": "N–H", "length_Å": 1.313, "order": 0.4}, {"bond": "Ge–O", "length_Å": 2.23, "order": 0.34}], "moving_hydrogen's_intrinsic_charge_e": 0.33, "centre's_intrinsic_charge_e": 0.59, "atoms_Å": "Ge 0.000 0.000 0.000; C -0.699 -3.629 -0.535; C 0.703 -3.079 -0.325; C 1.181 -3.298 1.105; N 0.770 -1.683 -0.714; C 1.737 -1.180 -1.498; C 2.924 -1.998 -1.912; N 1.533 0.069 -1.805; C 2.529 0.910 -2.429; C 2.274 2.351 -2.017; C 2.512 0.770 -3.947; H -0.741 -4.684 -0.255; H -1.413 -3.078 0.077; H -0.990 -3.542 -1.583; H 1.374 -3.638 -0.986; H 2.186 -2.898 1.247; H 1.197 -4.364 1.348; H 0.508 -2.801 1.804; H 3.692 -1.373 -2.361; H 3.354 -2.526 -1.060; H 2.629 -2.747 -2.649; H 3.536 0.644 -2.076; H 2.305 2.452 -0.932; H 1.285 2.671 -2.353; H 3.018 3.019 -2.455; H 2.706 -0.260 -4.252; H 1.535 1.056 -4.341; H 3.269 1.410 -4.405; C -3.355 2.811 1.670; C -3.830 1.395 1.365; C -4.164 0.649 2.647; N -2.816 0.657 0.648; C -2.707 0.655 -0.656; C -3.782 1.287 -1.497; N -1.616 0.095 -1.188; C -1.525 -0.371 -2.572; C -2.656 -1.315 -2.964; C -1.291 0.729 -3.602; H -4.117 3.372 2.216; H -2.448 2.776 2.278; H -3.118 3.357 0.755; H -4.750 1.462 0.772; H -4.947 1.168 3.203; H -4.504 -0.364 2.431; H -3.283 0.580 3.289; H -3.562 1.244 -2.554; H -3.891 2.336 -1.217; H -4.742 0.800 -1.317; H -0.616 -0.973 -2.575; H -3.613 -0.806 -3.091; H -2.782 -2.089 -2.206; H -2.418 -1.801 -3.912; H -2.185 1.308 -3.837; H -0.523 1.412 -3.243; H -0.939 0.285 -4.537; O -1.304 -1.120 1.422; H -2.073 -0.274 1.201; H -0.931 -0.935 2.286"}}, "rates": {"method": "Transition-state theory for this one path, with no tunnelling or recrossing, for a free precursor molecule in 100 Pa of the co-reactant. It's capped where the step or its reverse would outrun the collisions of hard spheres 5 Å across. Where the two bind by over about 90 kJ/mol, most of the precursor can be held as their complex, and reacts more slowly than this. It's the forward rate alone, in the high-pressure limit, so a small molecule at a reactor's pressure can be far slower, and a surface far faster. The rates aren't checked against measurements, and an error of 10 kJ/mol changes one 8-fold at 300 °C. The methods share their entropies, whose error can be tenfold too, and isn't in the spread.", "200 °C": {"log10_of_the_rate_per_s": {"ωB97M-V": 1.9, "PBE0-D3(BJ)": 2.5, "r²SCAN-D4": 3.3, "ωB97M(2)": 1.7}, "spread_across_methods_in_powers_of_ten": 1.7, "in_ωB97M-V": {"set_by": "the saddle", "ΔH_kJ_per_mol": -2, "log10_of_the_prefactor_of_exp(−ΔH/RT)_per_s": 1.7}}, "300 °C": {"log10_of_the_rate_per_s": {"ωB97M-V": 2.0, "PBE0-D3(BJ)": 2.4, "r²SCAN-D4": 3.1, "ωB97M(2)": 1.8}, "spread_across_methods_in_powers_of_ten": 1.4, "in_ωB97M-V": {"set_by": "the saddle", "ΔH_kJ_per_mol": -2, "log10_of_the_prefactor_of_exp(−ΔH/RT)_per_s": 1.8}}, "400 °C": {"log10_of_the_rate_per_s": {"ωB97M-V": 2.0, "PBE0-D3(BJ)": 2.4, "r²SCAN-D4": 3.0, "ωB97M(2)": 1.8}, "spread_across_methods_in_powers_of_ten": 1.2, "in_ωB97M-V": {"set_by": "the saddle", "ΔH_kJ_per_mol": -1, "log10_of_the_prefactor_of_exp(−ΔH/RT)_per_s": 1.9}}}, "species": [{"species": "Ge(iPr-amd)2", "name": "bis(N,N'-diisopropylacetamidinato)germanium", "formula": "C16H34GeN4", "spin": "singlet", "spins_tried": ["singlet", "triplet"], "starts_relaxed": {"by the learned potential": 66, "by DFT, until clearly higher": 5}, "in_PBE0-D3(BJ)": {"bonds_to_the_centre": [{"ligand": "iPr-amd", "count": 2, "binds": "by 2 of its 2 possible donor atoms", "distances_Å": {"Ge–N": [1.996, 2.278]}, "sum_of_those_bonds'_orders": 1.03, "ligand's_intrinsic_charge_e": -0.28}], "angles_degrees": {"N–Ge–N": [61, 95, 98, 146]}, "centre's_charge_e": {"intrinsic": 0.55, "Bader": 1.18}, "dipole_moment_D": 1.76, "highest_filled_level_eV": -5.42, "orbital_gap_eV": 5.15, "zero_point_energy_kJ_per_mol": 1285.3, "entropy_at_298_K_J_per_mol_K": 729, "strongest_harmonic_infrared_bands_[cm⁻¹,km/mol]": [[1258, 150], [1539, 288], [1607, 761], [3050, 173], [3128, 192]], "atoms_Å": "Ge 0.000 0.000 0.000; C -1.425 -3.068 -1.808; C -0.114 -3.029 -1.033; C -0.274 -3.593 0.369; N 0.416 -1.687 -0.983; C 1.513 -1.279 -1.617; C 2.448 -2.234 -2.297; N 1.669 0.019 -1.550; C 2.916 0.685 -1.857; C 3.125 1.833 -0.882; C 2.946 1.177 -3.299; H -1.817 -4.086 -1.860; H -2.162 -2.432 -1.316; H -1.279 -2.700 -2.825; H 0.606 -3.662 -1.563; H 0.686 -3.619 0.888; H -0.682 -4.605 0.340; H -0.954 -2.964 0.944; H 3.317 -1.718 -2.698; H 2.786 -3.011 -1.610; H 1.938 -2.727 -3.127; H 3.760 -0.005 -1.720; H 3.133 1.470 0.146; H 2.320 2.565 -0.969; H 4.070 2.342 -1.082; H 2.816 0.349 -3.999; H 2.140 1.890 -3.477; H 3.895 1.669 -3.523; C -2.271 -0.994 2.786; C -3.075 -0.840 1.504; C -3.884 -2.098 1.210; N -2.179 -0.520 0.414; C -2.479 0.330 -0.535; C -3.852 0.855 -0.831; N -1.406 0.714 -1.224; C -1.443 1.500 -2.434; C -0.587 2.748 -2.286; C -1.019 0.666 -3.637; H -2.928 -1.219 3.629; H -1.546 -1.805 2.693; H -1.719 -0.080 3.007; H -3.783 -0.017 1.670; H -4.563 -2.326 2.034; H -4.476 -1.979 0.300; H -3.222 -2.954 1.065; H -4.162 0.542 -1.830; H -3.871 1.945 -0.807; H -4.581 0.476 -0.120; H -2.475 1.826 -2.601; H 0.445 2.464 -2.078; H -0.943 3.367 -1.462; H -0.602 3.344 -3.201; H 0.002 0.310 -3.497; H -1.672 -0.200 -3.751; H -1.063 1.257 -4.555"}}, {"species": "H2O", "name": "water", "formula": "H2O", "smiles": "O", "spin": "singlet"}, {"species": "Ge(OH)(iPr-amd)", "name": "(N,N'-diisopropylacetamidinato)(hydroxo)germanium", "formula": "C8H18GeN2O", "spin": "singlet", "spins_tried": ["singlet", "triplet"], "starts_relaxed": {"by the learned potential": 42, "by DFT, until clearly higher": 4}, "in_PBE0-D3(BJ)": {"bonds_to_the_centre": [{"ligand": "OH", "count": 1, "distances_Å": {"Ge–O": 1.807}, "bond_order": 0.86, "relaxed_force_constant_N_per_m": 308, "ligand's_intrinsic_charge_e": -0.46}, {"ligand": "iPr-amd", "count": 1, "binds": "by 2 of its 2 possible donor atoms", "distances_Å": {"Ge–N": [2.058, 2.067]}, "sum_of_those_bonds'_orders": 1.15, "ligand's_intrinsic_charge_e": -0.2}], "angles_degrees": {"N–Ge–N": [63], "N–Ge–O": [99]}, "centre's_charge_e": {"intrinsic": 0.66, "Bader": 1.22}, "dipole_moment_D": 4.89, "highest_filled_level_eV": -6.23, "orbital_gap_eV": 5.81, "zero_point_energy_kJ_per_mol": 676.8, "entropy_at_298_K_J_per_mol_K": 534, "strongest_harmonic_infrared_bands_[cm⁻¹,km/mol]": [[636, 136], [1458, 91], [1568, 144], [1582, 408], [3125, 154]], "atoms_Å": "Ge 0.000 0.000 0.000; O 1.013 1.351 0.645; H 1.220 2.008 -0.022; C 0.939 -2.188 -3.026; C 1.532 -0.809 -2.762; C 2.873 -0.914 -2.057; N 0.654 0.011 -1.961; C -0.447 0.615 -2.380; C -0.876 0.744 -3.805; N -1.141 1.056 -1.349; C -2.368 1.810 -1.408; C -3.255 1.416 -0.239; C -2.081 3.307 -1.395; H -0.014 -2.115 -3.553; H 1.617 -2.795 -3.630; H 0.763 -2.707 -2.081; H 1.697 -0.313 -3.727; H 3.303 0.074 -1.890; H 2.752 -1.396 -1.083; H 3.575 -1.508 -2.644; H -1.688 0.044 -4.014; H -1.247 1.749 -4.005; H -0.057 0.529 -4.487; H -2.902 1.567 -2.336; H -2.751 1.635 0.706; H -4.193 1.973 -0.260; H -3.482 0.350 -0.262; H -3.007 3.885 -1.446; H -1.556 3.576 -0.476; H -1.451 3.594 -2.239"}}, {"species": "HiPr-amd", "name": "N,N'-diisopropylacetamidine", "formula": "C8H18N2", "smiles": "CC(=NC(C)C)NC(C)C", "spin": "singlet"}], "run_times": ["search over shapes, conformers and spins, with the learned potential OrbMol-v2, 4 runs (3 to 55 atoms): 13 to 1,134 s each on 4 vCPUs (AMD EPYC).", "PBE0-D3(BJ) relaxations and vibrations, in the DFT code (55 atoms): 1,281 s on 32 vCPUs (AMD EPYC).", "single points in four functionals, with PBE0's charges and bond orders, in the DFT code, 2 runs (55 to 58 atoms): 378 to 514 s each on 32 vCPUs (AMD EPYC).", "PBE0-D3(BJ) relaxations and vibrations, in the DFT code (3 atoms): 7 s on 4 vCPUs (AMD EPYC).", "single points in four functionals, with PBE0's charges and bond orders, in the DFT code (3 atoms): 13 s on 4 vCPUs (AMD EPYC).", "PBE0-D3(BJ) relaxations and vibrations, in the DFT code, 2 runs (28 to 30 atoms): 95 to 588 s each on 16 vCPUs (AMD EPYC).", "single points in four functionals, with PBE0's charges and bond orders, in the DFT code, 2 runs (28 to 30 atoms): 60 to 178 s each on 16 vCPUs (AMD EPYC).", "search for the saddle point, with the learned potential OrbMol-v2 (58 atoms): 4,714 s on 4 vCPUs (AMD EPYC).", "PBE0-D3(BJ) saddle search and vibrations, in the DFT code (58 atoms): 2,284 s on 32 vCPUs (Intel Xeon)."]}